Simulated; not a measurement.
{"formula": "MgSnP2O7", "space_group": "P2_1/c", "property": "band gap under pressure", "method": {"name": "r²SCAN, from cells of slightly less and more volume with the shape and atoms relaxed, at 0 K", "program": "dft", "known_error": "In our tests of r²SCAN on nine mostly stiff crystals without moments, the gap's dE/d ln V was on average 1.0 eV from the measured one and its dE/dP 7 meV per GPa, though a soft crystal's error per GPa can be many times that."}, "notes": ["The slopes leave out spin–orbit coupling, which can change them.", "The remaining notes are on the crystal's structure and ground state.", "The gap in r²SCAN is typically 20 to 30% too narrow, by our tests."], "caution": "Some of these results are doubtful; see the notes after them.", "structure": {"cell": {"a": 6.971, "b": 9.402, "c": 9.316, "beta": 109.73}, "sites": [["Mg", "4e", 0.1881, 0.0564, 0.2941], ["Sn", "4e", 0.303, 0.1134, 0.9483], ["P", "4e", 0.0159, 0.7055, 0.9608], ["P", "4e", 0.4044, 0.7355, 0.7275], ["O", "4e", 0.0163, 0.5945, 0.8444], ["O", "4e", 0.011, 0.1435, 0.0991], ["O", "4e", 0.1504, 0.181, 0.4642], ["O", "4e", 0.2252, 0.6847, 0.0983], ["O", "4e", 0.3603, 0.5778, 0.7207], ["O", "4e", 0.4025, 0.2291, 0.3121], ["O", "4e", 0.4206, 0.696, 0.3776]], "relaxed_in": "r²SCAN", "starting_structure": "a calculated one from the Materials Project"}, "values": {"gap_slope_with_pressure_meV_per_GPa": 30.0, "gap_slope_with_log_volume_eV": -1.48, "least_direct_gap_slope_with_log_volume_eV": null, "hydrostatic_bulk_modulus_GPa": 49.3}, "ground_state": {"method": "r²SCAN", "program": "dft", "energy_above_hull_meV_per_atom": 36, "band_gap_eV": 4.09, "band_gap_with_spin_orbit_eV": 4.06, "magnetic_order": "none"}, "notes_on_the_results": {"notes": ["With 2% less and more volume (steps of 0.02 in ln V), and the shape and atoms relaxed, the pressure changes by +1.05 and −0.92 GPa, which is a bulk modulus of 49.3 GPa. Each 1% of volume changes a by 0.17%, b by 0.32% and c by 0.50%, and the angles too.", "The r²SCAN gap changes by +26 meV when squeezed and by −33 meV when stretched, so dE/d ln V is −1.48 eV and dE/dP is 30.0 meV per GPa.", "The least direct gap changes by +9 meV when squeezed and by −34 meV when stretched. Those make no single slope. The squeezed side alone gives a dE/d ln V of −0.43 eV and the stretched side −1.68, and neither counts as a result.", "The remaining notes are on the crystal's structure and ground state.", "The crystal's relaxation moved far from the starting structure.", "Learned potentials relaxed some other structures of this formula and put them higher, and DFT didn't calculate them, so one may still be lower."]}, "run_times": {"this_property": ["r²SCAN relaxation in a fixed cell, 7 runs (44 atoms, 72 k-points): from 46 s (4 steps) to 2.8 min (6 steps) on 16 vCPUs (Intel Xeon), summing to 11 min.", "r²SCAN single point with band energies, 3 runs (44 atoms, 20 k-points): from 30 s (bands at 47 k-points) to 62 s (bands at 74 k-points) on 16 vCPUs (Intel Xeon), summing to 2.0 min.", "Together these used 3.5 vCPU-hours."]}}